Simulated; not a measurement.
{"formula": "WMo2Te6", "space_group": "P-6m2", "property": "refractive index and optical absorption", "method": {"name": "r²SCAN+rVV10 by independent particles, moved to HSE06's gap, without excitons, local fields, phonons or spin–orbit coupling", "program": "dft", "known_error": "In our tests on 54 crystals with direct gaps over 1.2 eV, it missed the refractive index measured below the gap by 3% on average, while Abbe numbers were about a quarter too high, and absorption near the edge was often only half the measured."}, "notes": ["Local fields would lower the index and the absorption most for light polarised perpendicular to its layers. In our tests on four layered semiconductors, that index less the one within the layers was 0.2 to 0.6 too high, so a large birefringence may be half the real one, and a small one many times too small or of the wrong sign. If p, d or f levels of W and Te form a band edge, spin–orbit coupling mixes them, which can brighten a weak or forbidden transition, though not one that parity forbids, and can shrink the spread between polarisations.", "The onsets share the error of HSE06's gap. In our tests on 150 semiconductors to which it gave 1 to 4 eV, HSE06 missed the measured gap by 0.3 eV on average, and was up to about 1 eV too narrow in ionic ones.", "The remaining notes are on the crystal's structure and ground state.", "Without spin–orbit coupling, a narrow gap in r²SCAN+rVV10 of a compound of Sb, Te, Hg or Tl can be too wide as well as too narrow.", "With spin–orbit coupling a gap in r²SCAN+rVV10 is usually too narrow, so it needn't be nearer the real one than the gap without."], "caution": "Some of these results are doubtful; see the notes after them.", "values": {"refractive_index_at_long_wavelengths": 3.76, "electronic_permittivity": 14.1, "refractive_index_at_589_nm": 4.76, "refractive_index_at_589_nm_by_polarisation": {"across c": 5.22, "along c": 3.79}, "birefringence_at_long_wavelengths": 0.826, "birefringence_at_589_nm": 1.429, "abbe_number": null, "onset_of_direct_absorption_at_1_per_μm_eV": 1.44, "onset_above_band_gap_eV": 0.19, "onset_of_direct_absorption_at_10_per_μm_eV": 1.55, "direct_absorption_at_589_nm_per_μm": 30, "efficiency_of_an_ideal_solar_cell_0.5_μm_thick_by_direct_absorption_percent": 29.0}, "structure": {"cell": {"a": 3.539, "c": 22.032}, "sites": [["W", "1a", 0, 0, 0], ["Mo", "2h", "1/3", "2/3", 0.3223], ["Te", "2g", 0, 0, 0.2408], ["Te", "2g", 0, 0, 0.4037], ["Te", "2h", "1/3", "2/3", 0.0817]], "relaxed_in": "r²SCAN+rVV10", "starting_structure": "a calculated one from the Alexandria database"}, "ground_state": {"method": "r²SCAN+rVV10", "program": "dft", "energy_above_hull_meV_per_atom": 22, "magnetic_order": "none"}, "notes_on_the_results": {"notes": ["Every transition is moved up by 0.30 eV, which makes the least direct gap 1.31 eV, as in HSE06. The band gap in HSE06 is 1.24 eV, and without phonons nothing is absorbed between the two.", "The transition across r²SCAN+rVV10's least direct gap, at H, is weak: its Kane energy 2|p|²/m is 0.30 eV, as a mean over polarisations (0.45 across c and 0.00 along c). That is summed over the 2 transitions within about 0.03 eV of the lowest. The first transition at that point whose mean Kane energy is 1 eV or more lies 0.18 eV higher.", "Some polarisation reaches 1 per μm at 1.36 eV, and at 1.88 eV all of them do, a spread of 0.53 eV. By axis, it is first reached at 1.36 eV across c and 1.88 eV along c.", "Up to 8 eV, the mean ε₂, smoothed by 0.1 eV, has peaks of 14 at 2.2 eV, 15 at 3.2 eV and 17 at 4.5 eV.", "Light of 589 nm lies above the direct gap, so the index there is the real part of a complex one, which we haven't tested and which can change fast with the wavelength. The mean index doesn't rise from 656 nm to 486, where it is 4.63 and 4.14, so it has no Abbe number.", "Sunlight (AM1.5G) offers 37.8 mA/cm² above the band gap of 1.24 eV, of which a film 500 nm thick on a mirror, with no reflection at its front, absorbs 33.3 by direct transitions. With only the radiative loss of a perfect absorber with that gap, a film's efficiency would be 29.0%.", "Spin–orbit coupling, which is left out, narrows the least direct gap by 0.36 eV, and may move the onsets by as much. A solar cell's efficiency could be far from this one."]}, "run_times": {"this_property": ["HSE06 single point with band energies (9 atoms, 128 k-points, bands at 4 k-points): 88 s on 16 vCPUs (AMD EPYC).", "HSE06 single point (9 atoms, 128 k-points): 76 s on 16 vCPUs (AMD EPYC).", "r²SCAN+rVV10 single point with independent-particle optics, 2 runs (9 atoms, 200 k-points): 42 s (1 k-point for the optics, 30 empty bands) and 14 min (59 empty bands, k·p interpolation between the k-points) on 4 vCPUs (AMD EPYC).", "Together these used 1.7 vCPU-hours."]}}